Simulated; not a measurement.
{"formula": "C7H5KO5S", "space_group": "P-1", "property": "Bader charges", "method": {"name": "r²SCAN+rVV10, with Bader's analysis of the density", "program": "our DFT code", "known_error": "In our tests on over 100 crystals, our DFT code's and VASP's mean charges of an element differed by 0.01 e in the median, and by about 0.3 e at most, in perchlorates, where our DFT code's match a calculation with all the electrons."}, "notes": ["Sites are numbered by element in the order of the structure's list, and are given only where an element's atoms differ by 0.05 e or more.", "A Bader charge is not an oxidation state: in a salt it's usually smaller, and in an alloy it also counts how the atoms share the space.", "Our own script averages the atoms' charges, and gives any maximum of the density on a bond between two like atoms of a non-metal or metalloid to those atoms.", "The remaining notes are on the crystal's structure and ground state.", "The gap in r²SCAN+rVV10 is typically 20 to 30% too narrow, by our tests."], "caution": "The crystal's structure or ground state is in some doubt; see the notes after the results.", "values": {"mean_charges_e": {"K": 0.9, "H": 0.2, "C": 0.2, "O": -1.34, "S": 3.4}, "charges_of_unlike_sites_e": {"H1": 0.1, "H2": 0.08, "H3": 0.65, "H4": 0.08, "H5": 0.1, "C1": -0.02, "C2": -0.01, "C3": 1.67, "C4": 0.0, "C5": -0.2, "C6": -0.01, "C7": -0.01, "O1": -1.25, "O2": -1.42, "O3": -1.42, "O4": -1.23, "O5": -1.41}, "mean_basin_volumes_Å3": {"K": 19.8, "H": 5.0, "C": 9.8, "O": 17.7, "S": 5.1}}, "structure": {"cell": {"a": 6.224, "b": 7.496, "c": 9.819, "alpha": 107.57, "beta": 99.72, "gamma": 101.67}, "sites": [["K", "2i", 0.2001, 0.2692, 0.0564], ["H", "2i", -0.0115, 0.8566, 0.2829], ["H", "2i", 0.0734, 0.1996, 0.487], ["H", "2i", 0.2921, 0.6282, 0.8605], ["H", "2i", 0.375, 0.2798, 0.6434], ["H", "2i", 0.4321, 0.323, 0.4095], ["C", "2i", 0.0769, 0.7811, 0.4755], ["C", "2i", 0.1112, 0.8107, 0.3475], ["C", "2i", 0.1835, 0.6946, 0.6946], ["C", "2i", 0.2378, 0.7292, 0.562], ["C", "2i", 0.3091, 0.7856, 0.3054], ["C", "2i", 0.4384, 0.7105, 0.5214], ["C", "2i", 0.4723, 0.7366, 0.3917], ["O", "2i", 0.0055, 0.706, 0.7277], ["O", "2i", 0.2277, 0.9513, 0.1139], ["O", "2i", 0.2614, 0.6219, 0.0244], ["O", "2i", 0.342, 0.6433, 0.772], ["O", "2i", 0.4004, 0.1137, 0.8384], ["S", "2i", 0.3564, 0.8177, 0.1399]], "relaxed_in": "r²SCAN+rVV10", "starting_structure": "a measured one from the Crystallography Open Database"}, "ground_state": {"method": "r²SCAN+rVV10", "program": "our DFT code", "energy_above_hull_meV_per_atom": 168, "magnetic_order": "none"}, "notes_on_the_results": {"notes": ["The remaining notes are on the crystal's structure and ground state.", "Its volume ends 5% smaller than in the measured structure from which it began."]}, "run_times": {"this_property": ["Our DFT code, r²SCAN+rVV10 single point with Bader charges (38 atoms, 120 k-points): 34 s on 16 vCPUs (AMD EPYC)."]}}